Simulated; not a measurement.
{"formula": "Ba2(BO3)Br", "space_group": "P-3m1", "property": "point defect", "of": {"defect": "Br vacancy"}, "method": {"name": "HSE06 supercell at one k-point, with the atoms held where r²SCAN left them after a search in PBEsol, and corrected for its size", "program": "VASP 6.6.1, with our DFT code for the band gap and the permittivities, and pydefect 0.10.1 for the correction", "known_error": "Seven anion vacancies' levels were 0.5 eV from measured ones on average."}, "notes": ["Charges from +1 to −3 were calculated, in a supercell of 56 atoms whose images lie 11.1 Å apart. There, at one mean-value k-point, away from Γ, VASP relaxed eleven defect structures with PBEsol, and then, with r²SCAN, the best at each charge that the defect held. A relaxation stops, often at its first step in the second functional, once it is predicted to gain under 4 meV more in the first or 8 meV in the second, and that gain is counted. One that runs out of steps may have up to 50 meV left. The size correction (after Kumagai and Oba) uses a static permittivity of 7.5 to 9.5 by axis.", "The remaining notes are on the crystal's structure and ground state.", "The gap in r²SCAN is typically 20 to 30% too narrow, by our tests."], "caution": "Some of these results are doubtful; see the notes after them.", "values": {"host_band_gap_eV": 4.89, "stable_charges": [1, 0, -1], "transition_levels": [{"charges": "+1/0", "above_valence_band_eV": 3.26, "below_conduction_band_eV": 1.63}, {"charges": "0/-1", "above_valence_band_eV": 4.35, "below_conduction_band_eV": 0.54}]}, "structure": {"cell": {"a": 5.527, "c": 11.089}, "sites": [["Ba", "2d", "1/3", "2/3", 0.0733], ["Ba", "2d", "1/3", "2/3", 0.7019], ["B", "2c", 0, 0, 0.1322], ["O", "6i", 0.1449, 0.8551, 0.8681], ["Br", "2d", "1/3", "2/3", 0.3874]], "relaxed_in": "r²SCAN", "starting_structure": "a calculated one from the Open Quantum Materials Database"}, "ground_state": {"method": "r²SCAN", "program": "our DFT code", "energy_above_hull_meV_per_atom": 0, "magnetic_order": "none"}, "notes_on_the_results": {"notes": ["VASP then ran HSE06 on four of the defect's structures and on the perfect cell, with the atoms held. Those are the states that were stable in r²SCAN or might become so, and the hybrid hasn't tested any other charge. The valence-band top is the perfect cell's highest level, moved by r²SCAN's step from its k-point to the true top, and the gap of 4.9 eV is HSE06's by our DFT code.", "As the Fermi level rises through the gap, the defect's charge goes from +1 to 0, then −1. (+1/0) lies 3.26 eV above the valence-band top and 1.63 eV below the conduction-band bottom. (0/−1) lies 4.35 eV above the valence-band top and 0.54 eV below the conduction-band bottom.", "Counting from the valence-band top, the study from r²SCAN's energies, in the same gap, has (+1/0) at 3.13 eV; (0/−1) at 4.36 eV.", "At a charge of +1, its 5 nearest Ba (at first 3.34 to 3.49 Å away) move about 0.1 Å outwards, its 6 nearest O (at first 3.96 Å away) move about 0.05 Å inwards, and its 3 nearest Br (at first 4.05 Å away) move about 0.1 Å inwards. At a charge of 0, with one unpaired electron and 72% of the atoms' spin on five Ba, its 5 nearest Ba (at first 3.34 to 3.49 Å away) move by under 0.05 Å on average, its 6 nearest O (at first 3.96 Å away) move by under 0.05 Å on average, and its 3 nearest Br (at first 4.05 Å away) move by under 0.05 Å on average. At a charge of −1, its 5 nearest Ba (at first 3.34 to 3.49 Å away) move about 0.1 Å inwards, its 6 nearest O (at first 3.96 Å away) move about 0.05 Å outwards, and its 3 nearest Br (at first 4.05 Å away) move about 0.05 Å outwards.", "HSE06 often makes so wide a gap too narrow, by a few tenths of an eV or, in the widest, by over 2 eV, so levels may lie further from one edge or both than is given, and one just inside the true gap may be missed."]}, "run_times": {"this_property": ["Our DFT code, r²SCAN single point (14 atoms, 36 k-points): 6 s on 4 vCPUs (Intel Xeon).", "Our DFT code, HSE06 single point with band energies (14 atoms, 36 k-points, bands at 1 k-point): 27 s on 16 vCPUs (Intel Xeon).", "Our DFT code, r²SCAN single point with band energies (14 atoms, 81 k-points, bands at 4 k-points): 6 s on 4 vCPUs (Intel Xeon).", "Our DFT code, r²SCAN DFPT Γ-point phonons, permittivity and Born charges with their ground state (14 atoms, 36 k-points, further k-points of its own for the field's response): 22 s on 16 vCPUs (AMD EPYC).", "pydefect, finite-size charge corrections, 15 runs: 2 to 4 s each on 4 vCPUs, summing to 40 s.", "Its runs, timed or not, include those on the perfect crystal, and the semilocal search for the defect's structures."]}}